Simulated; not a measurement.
{"formula": "La6GeSb2Se3", "space_group": "C2/m", "property": "Bader charges", "method": {"name": "r²SCAN+rVV10, with Bader's analysis of the density", "program": "our DFT code", "known_error": "In our tests on over 100 crystals, our DFT code's and VASP's mean charges of an element differed by 0.01 e in the median, and by about 0.3 e at most, in perchlorates, where our DFT code's match a calculation with all the electrons."}, "notes": ["A Bader charge is not an oxidation state: in a salt it's usually smaller, and in an alloy it also counts how the atoms share the space.", "Our own script averages the atoms' charges, and gives any maximum of the density on a bond between two like atoms of a non-metal or metalloid to those atoms.", "Electrons between the atoms, as in an electride, count as an atom's unless the density has a maximum there.", "The values leave out spin–orbit coupling."], "values": {"mean_charges_e": {"La": 1.58, "Ge": -1.91, "Sb": -1.65, "Se": -1.43}, "mean_basin_volumes_Å3": {"La": 24.0, "Ge": 37.4, "Sb": 42.2, "Se": 35.0}}, "structure": {"cell": {"a": 19.284, "b": 4.448, "c": 8.854, "beta": 102.52}, "sites": [["La", "4i", 0.1622, 0, 0.0747], ["La", "4i", 0.1635, 0, 0.5885], ["La", "4i", 0.4979, 0, 0.2388], ["Ge", "2a", 0, 0, 0], ["Sb", "4i", 0.3329, 0, 0.6657], ["Se", "2c", 0, 0, 0.5], ["Se", "4i", 0.3318, 0, 0.1661]], "relaxed_in": "r²SCAN+rVV10", "starting_structure": "a calculated one from the Alexandria database"}, "ground_state": {"method": "r²SCAN+rVV10", "program": "our DFT code", "energy_above_hull_meV_per_atom": 25, "magnetic_order": "none"}, "run_times": {"this_property": ["Our DFT code, r²SCAN+rVV10 single point with Bader charges (12 atoms, 270 k-points): 32 s on 16 vCPUs (AMD EPYC)."]}}